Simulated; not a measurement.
{"formula": "Zr3TiGa2", "space_group": "Cmmm", "property": "orbital make-up of the electronic states", "method": {"name": "r²SCAN, with Löwdin's projections of the states", "program": "our DFT code", "known_error": "In our tests on 61 crystals, our DFT code and VASP agreed within 0.05 eV on a centre and 1 point on a share nine times in ten, but another choice of orbitals often changes a share by 10 to 60% of itself, and typically moves a centre by 0.1 eV, or by 0.3 for an early metal's d and 0.7 for a metal's p."}, "notes": ["Our DFT code projects the states on free atoms' orbitals, made orthogonal by Löwdin's method, and our own script averages over energy, so counts and shares are approximate.", "A shell's centre is the mean energy of the middle 80% of its filled states, over all its element's atoms, and its marks are the means around their 10% and 90% points. Its count includes its share of the bonds, so a formally empty shell has one too.", "Energies are from the Fermi level, and states are counted down to −17 eV. A shell may have gaps between its marks, so its centre is a mean and needn't be a level. Weight in a distant band can pull a mark far out, and the centre too.", "Densities of states are of both spins, and are converged to about 5%, except beside narrow peaks and in dips. Those at the Fermi level are averaged over about 0.1 eV, so beside a steep edge they take in its tail.", "The rest of the states lies in shells that aren't named, such as most elements' outer s, or in no orbital, as between the atoms. Most metals' empty p shells aren't projected on, so their neighbours' counts and shares take in part of that weight.", "The remaining notes are on the crystal's structure and ground state.", "r²SCAN can give a metal moments that are too large, or that the real one lacks, and can choose the wrong order."], "values": {"filled_shells": {"Zr 4d": {"electrons_per_atom": 3.1, "centre_eV": -1.66, "lower_mark_eV": -4.6, "upper_mark_eV": -0.4}, "Ti 3d": {"electrons_per_atom": 2.8, "centre_eV": -1.12, "lower_mark_eV": -2.7, "upper_mark_eV": -0.3}, "Ga 4s": {"electrons_per_atom": 1.1, "centre_eV": -6.67, "lower_mark_eV": -7.8, "upper_mark_eV": -4.5}, "Ga 4p": {"electrons_per_atom": 2.4, "centre_eV": -2.23, "lower_mark_eV": -4.5, "upper_mark_eV": -0.7}}, "states_at_the_fermi_level_per_eV_per_atom": 0.63, "mean_states_per_eV_per_atom_in_ranges_from_the_fermi_level": {"−1.5 to 0 eV": 0.98, "−0.3 to 0 eV": 0.58, "0 to 0.3 eV": 0.6, "0 to 1.5 eV": 0.68}, "shares_at_the_fermi_level_percent": {"Zr 4d": 60, "Ti 3d": 18, "Ga 4p": 14, "Ga 4s": 1, "the rest": 6}, "states_at_the_fermi_level_per_eV_per_atom_of_its_element": {"Zr 4d": 0.76, "Ti 3d": 0.7, "Ga 4s": 0.013, "Ga 4p": 0.27}}, "structure": {"cell": {"a": 4.412, "b": 14.004, "c": 3.743}, "sites": [["Zr", "2a", 0, 0, 0], ["Zr", "4i", 0, 0.3259, 0], ["Ti", "2c", 0.5, 0, 0.5], ["Ga", "4j", 0, 0.1527, 0.5]], "relaxed_in": "r²SCAN", "starting_structure": "a calculated one from the Alexandria database"}, "ground_state": {"method": "r²SCAN", "program": "our DFT code", "energy_above_hull_meV_per_atom": 84, "magnetic_order": "antiferromagnetic"}, "notes_on_the_results": {"notes": ["Within 1.5 eV of the Fermi level the density of states, per eV and atom and averaged over about 0.1 eV, is highest (1.27) at −0.55 eV. It stays above half of that from −2.23 to −0.28 eV, which reaches beyond those 1.5 eV. Within 1.5 eV of the Fermi level it is lowest (0.58) at −0.20 eV."]}, "run_times": {"this_property": ["Our DFT code, r²SCAN single point with density of states (12 atoms, 405 k-points, 2,304-point k-mesh for the density of states, spin-polarised): 1.9 min on 16 vCPUs (Intel Xeon)."]}}